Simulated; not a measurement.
{"formula": "CH3CsN2O", "space_group": "P2_12_12_1", "property": "Seebeck coefficient against doping and temperature", "of": {"carriers": "holes"}, "method": {"name": "Boltzmann equation at a constant relaxation time, on HSE06's bands with spin–orbit coupling, as our own script fitted them to its levels and r²SCAN's", "program": "The DFT code and BoltzTraP2 26.3.1", "known_error": "In our only tests with gaps over 1 eV in r²SCAN, on three oxides and TiCoSb, whose gaps reach 2.2 eV, it fell short of all 14 measured coefficients, typically by a third. Our checks add no k-points between the lines that a note describes, so a value can occasionally be off by several times what they show, above all where many bands cross near an edge, as in a supercell."}, "notes": ["Each mass is that of one parabolic band with as many holes and the same conductivity or Seebeck coefficient.", "The values without an axis are for grains of all orientations side by side.", "While one sign of carrier conducts, the coefficient depends on how the relaxation time changes with energy, and not on its length. The second set of values has scattering in proportion to the density of states, which in doped crystals missed measurements by more, nearly always falling short, and sometimes had the wrong sign.", "Doping only moves the Fermi level in the static crystal's bands, which is crude at 10²¹ per cm³. Phonon drag and polarons are left out, and whether the crystal can be so doped or so heated isn't calculated.", "The remaining notes are on the crystal's structure and ground state.", "The gap in r²SCAN+rVV10 is typically 20 to 30% too narrow, by our tests."], "caution": "Some of these results are doubtful; see the notes after them.", "structure": {"cell": {"a": 6.37, "b": 7.179, "c": 8.81}, "sites": [["Cs", "4a", 0.1526, 0.0761, 0.1279], ["C", "4a", 0.1911, 0.5842, 0.0489], ["O", "4a", 0.0406, 0.4682, 0.0627], ["N", "4a", 0.1762, 0.393, 0.6719], ["N", "4a", 0.2179, 0.6859, 0.9238], ["H", "4a", 0.0402, 0.3198, 0.6544], ["H", "4a", 0.1555, 0.229, 0.439], ["H", "4a", 0.181, 0.4929, 0.7549]], "relaxed_in": "r²SCAN+rVV10", "starting_structure": "a calculated one from the Materials Project"}, "values": {"net_doping_per_cm3": [1e+18, 1e+19, 1e+20, 1e+21], "seebeck_coefficient_microvolt_per_K": {"300 K": [696, 498, 304, 134], "600 K": [792, 593, 395, 201], "900 K": [822, 623, 425, 226]}, "seebeck_coefficient_with_scattering_by_density_of_states_microvolt_per_K": {"300 K": [618, 420, 225, 45], "600 K": [725, 526, 328, 133], "900 K": [772, 573, 375, 176]}, "seebeck_coefficient_by_axis_microvolt_per_K": {"a": {"300 K": [693, 495, 301, 131], "600 K": [787, 588, 390, 196], "900 K": [817, 619, 420, 221]}, "b": {"300 K": [692, 494, 300, 136], "600 K": [809, 611, 413, 223], "900 K": [840, 642, 444, 246]}, "c": {"300 K": [700, 502, 307, 136], "600 K": [786, 588, 390, 194], "900 K": [815, 616, 418, 218]}}, "conductivity_over_relaxation_time_1e18_per_ohm_m_s": {"300 K": [0.004, 0.04, 0.39, 2.8], "600 K": [0.0017, 0.017, 0.17, 1.5], "900 K": [0.0011, 0.011, 0.1, 0.96]}, "conductivity_over_relaxation_time_by_axis_1e18_per_ohm_m_s": {"a": {"300 K": [0.004, 0.04, 0.38, 2.7], "600 K": [0.0016, 0.016, 0.16, 1.4], "900 K": [0.00099, 0.0099, 0.098, 0.89]}, "b": {"300 K": [0.0026, 0.026, 0.25, 1.7], "600 K": [0.0012, 0.012, 0.12, 1.0], "900 K": [0.00079, 0.0079, 0.079, 0.73]}, "c": {"300 K": [0.0055, 0.055, 0.53, 4.0], "600 K": [0.0023, 0.023, 0.23, 2.0], "900 K": [0.0014, 0.014, 0.14, 1.3]}}, "fermi_level_below_the_valence_band_top_eV": {"300 K": [-0.15, -0.09, -0.03, 0.04], "600 K": [-0.38, -0.26, -0.14, -0.02], "900 K": [-0.63, -0.45, -0.27, -0.09]}, "conductivity_mass_in_electron_masses": {"300 K": [7.0, 7.0, 7.3, 10], "600 K": [16, 16, 17, 19], "900 K": [27, 27, 27, 29]}, "seebeck_mass_in_electron_masses": {"300 K": [4.8, 4.8, 4.9, 5.2], "600 K": [5.0, 5.0, 5.0, 4.8], "900 K": [4.2, 4.2, 4.2, 4.0]}, "highest_power_factor_over_relaxation_time_1e10_W_per_m_K2_s": {"300 K": 5.4, "600 K": 5.9, "900 K": 4.9}, "doping_at_that_power_factor_per_cm3": {"300 K": 6e+20, "600 K": 1e+21, "900 K": 1e+21}, "seebeck_coefficient_at_that_power_factor_microvolt_per_K": {"300 K": 170, "600 K": 201, "900 K": 226}, "gap_of_these_bands_eV": 5.82}, "ground_state": {"method": "r²SCAN+rVV10", "program": "dft", "energy_above_hull_meV_per_atom": 4, "magnetic_order": "none"}, "notes_on_the_results": {"notes": ["The holes are so heavy that they may hop rather than move in bands, which the calculation assumes.", "The bands are r²SCAN's, corrected by a fit to HSE06's own levels at 36 k-points. Near the edges the fit misses a point that is left out of it by about 2 meV, on average.", "The bands have a gap of 5.82 eV, against a gap of 4.98 eV in r²SCAN with spin–orbit coupling.", "Within 0.3 eV of their top, the valence bands have maxima at Γ (one valley), at Γ (one valley, 0.07 eV lower) and at the zone-boundary point k = (0, 0.5, 0.5) (one valley, shared by 2 bands, 0.13 eV lower). Here k is in the reciprocal axes of the conventional cell. Valleys with a barrier of under 15 meV between them count as one. Where two bands cross, the interpolation can make the crossing look like a valley.", "The sums count the calculated bands' states within 1.2 eV of the band edges, with BoltzTraP2's limit on the Fermi function's argument (fd._FD_XMAX) set to 60. For the second set, our script finds the mean squared velocity at each energy in bins of 0.005 meV, on up to eight randomly shifted k-meshes.", "BoltzTraP2 interpolated the bands from 288 k-points that symmetry leaves distinct, and misses further points near the edges by about 1 meV. The crystal's lattice planes lie up to 8.8 Å apart, so each k-point near a band edge was put on a line of 12 across the zone, at right angles to those planes. As a check, the sums were repeated with lines of half as many, and with a Fourier series that is smoother from one line to the next, each time with other random shifts. That changes the given tables of Seebeck coefficients and conductivities by 2% or less, with a coefficient's size taken as at least 86 μV/K and at most 500.", "The highest power factor is sought among the dopings of 10¹⁷ to 10²¹ per cm³ that give the coefficient the carriers' own sign, and leave the Fermi level within 0.5 eV of the gap. At 600 and 900 K it is still rising at one of those limits."]}, "run_times": {"this_property": ["r²SCAN single point (32 atoms, 24 k-points): 16 s on 4 vCPUs (AMD EPYC).", "r²SCAN single point (32 atoms, 96 k-points): 13 s on 16 vCPUs (AMD EPYC).", "r²SCAN single point with band energies (32 atoms, 24 k-points, bands at 52 k-points): 16 s on 16 vCPUs (AMD EPYC).", "r²SCAN single point with band energies (32 atoms, 24 k-points, bands at 4 k-points): 18 s on 4 vCPUs (AMD EPYC).", "r²SCAN+SOC single point with band energies, 4 runs (32 atoms, 24 k-points): from 22 s (bands at 6 k-points) to 64 s (bands at 55 k-points) on 16 vCPUs (AMD EPYC), summing to 2.5 min.", "Gaussian-process model of a hybrid's correction to the bands, 3 runs: 2 s each on 4 vCPUs (AMD EPYC), summing to 6 s.", "HSE06+SOC single point with band energies, 2 runs (32 atoms, 12 k-points, light settings): 3.5 min (bands at 12 k-points) and 5.0 min (bands at 18 k-points) on 16 vCPUs (AMD EPYC).", "r²SCAN+SOC single point with band energies, 2 runs (32 atoms, 24 k-points, bands at 106 k-points): 3.0 to 4.5 min each on 16 vCPUs (Intel Xeon).", "BoltzTraP2, band interpolation and Boltzmann transport, 3 runs (32 atoms, 32 bands): from 36 s (196 irreducible k-points) to 40 s (288 irreducible k-points) on 4 vCPUs (AMD EPYC), summing to 1.9 min.", "BoltzTraP2, band interpolation and search for valleys (32 atoms, 32 bands, 82 irreducible k-points): 2 s on 4 vCPUs (AMD EPYC).", "Together these used 5.2 vCPU-hours."]}}